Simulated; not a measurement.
{"formula": "BaSr4Mg5", "space_group": "P4/mmm", "property": "relaxed structure and formation energy", "method": {"name": "r²SCAN", "program": "dft", "known_error": "On alloys and other crystals with few anions or none in our tests, it missed measured formation enthalpies by 0.05 eV per atom and volumes by 1.5% on average. Its competing phases and elements may have used any of our builds. Put on one zero, their energies agreed within 0.13 meV per atom in nine of ten, but about one magnetic run in fifty ended in another state."}, "notes": ["A learned potential took the relaxation's first steps, and DFT finished it. No distortion of lower symmetry was looked for, except any that an order of spins or orbitals brings, so the crystal may be unstable against one.", "The hull is built from a list of measured and predicted phases of these elements, in the same method. Most of those were relaxed by a learned potential and then loosely by DFT, which in a few left the potential's cell as it was.", "The states at the Fermi level are averaged over about 0.1 eV.", "A label such as Sr1 counts that element's sites, in the structure's order.", "The formation energy is relative to bcc Ba, fcc Sr (ferromagnetic in r²SCAN, unlike the real metal; the moments lower that metal by about 8 meV per Sr atom) and hcp Mg.", "Our list of phases has no other structure of this formula, so none was compared."], "values": {"formation_energy_eV_per_atom": -0.046, "energy_above_hull_meV_per_atom": 40, "cohesive_energy_eV_per_atom": 1.82, "band_gap_eV": 0.0, "states_at_fermi_level_per_eV_per_atom": 0.85, "unenhanced_sommerfeld_coefficient_mJ_per_K2_per_mol_of_atoms": 2.0, "density_g_per_cm3": 2.67, "volume_Å3_per_atom": 37.9, "magnetic_order": "none", "dimensions_of_bonding": 3, "is_polar": false, "nearest_neighbours_Å": {"Sr–Mg": 3.62, "Ba–Mg": 3.79}, "neighbours": {"Ba": "8 Mg at 3.79 Å, 4 Ba at 4.23 Å and 2 Sr at 4.37 Å", "Sr1": "8 Mg (4 at 3.62 and 4 at 3.64 Å), 5 Sr (1 at 4.15 and 4 at 4.23 Å) and 1 Ba at 4.37 Å", "Sr2": "8 Mg at 3.64 Å and 6 Sr (1 at 4.15, 1 at 4.16 and 4 at 4.23 Å)", "Mg1": "8 Sr at 3.64 Å", "Mg2": "4 Sr at 3.62 Å and 4 Ba at 3.79 Å", "Mg3": "8 Sr at 3.64 Å"}, "lowest_mixture_of_other_formulas": [{"formula": "SrMg2", "space_group": "P6_3/mmc", "share_of_atoms": 0.75, "formation_energy_eV_per_atom": -0.111, "structure_is_from": "the Materials Project"}, {"formula": "BaSr17", "space_group": "C2/m", "share_of_atoms": 0.144, "formation_energy_eV_per_atom": -0.006, "structure_is_by_analogy": true}, {"formula": "Ba13Sr2", "space_group": "P-1", "share_of_atoms": 0.106, "formation_energy_eV_per_atom": -0.022, "structure_is_from": "Alexandria"}], "energy_above_that_mixture_meV_per_atom": 40}, "structure": {"cell": {"a": 4.23, "c": 21.186}, "sites": [["Ba", "1a", 0, 0, 0], ["Sr", "2g", 0, 0, 0.206], ["Sr", "2g", 0, 0, 0.4019], ["Mg", "1d", 0.5, 0.5, 0.5], ["Mg", "2h", 0.5, 0.5, 0.1099], ["Mg", "2h", 0.5, 0.5, 0.3039]], "relaxed_in": "r²SCAN", "before_relaxation": {"source": "a calculated one from the Alexandria database", "space_group": "P4/mmm", "cell": {"a": 4.207, "c": 21.17}, "sites": [["Ba", "1a", 0, 0, 0], ["Sr", "2g", 0, 0, 0.2068], ["Sr", "2g", 0, 0, 0.4021], ["Mg", "1d", 0.5, 0.5, 0.5], ["Mg", "2h", 0.5, 0.5, 0.1091], ["Mg", "2h", 0.5, 0.5, 0.3048]]}}, "notes_on_the_results": {"notes": ["The relaxed crystal is itself among the listed phases, one from Alexandria.", "No lower state came from starting with parallel or opposed spins."]}, "run_times": {"relaxation_and_ground_state": ["The learned potential PET-MAD, first guess at the structure, which DFT may not use (10 atoms): 14 s on 4 vCPUs (AMD EPYC).", "r²SCAN single point, 8 runs (10 atoms): from 5 s (100 k-points, light settings) to 21 s (98 k-points, spin-polarised, light settings) on 4 vCPUs (AMD EPYC), summing to 2.0 min.", "r²SCAN single point, 2 runs (20 atoms, spin-polarised, light settings): 11 s (50 k-points) and 12 s (49 k-points) on 16 vCPUs (AMD EPYC).", "r²SCAN relaxation, 2 runs (10 atoms): 11 s (98 k-points, 5 steps) and 13 s (288 k-points, 3 steps) on 16 vCPUs (AMD EPYC).", "r²SCAN single point with band energies (10 atoms, 128 k-points, bands at 77 k-points): 10 s on 16 vCPUs (AMD EPYC).", "Together these used 24 vCPU-minutes."]}}